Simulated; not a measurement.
{"formula": "Rb4LiNp3O12", "space_group": "Im-3m", "property": "refractive index and optical absorption", "method": {"name": "r²SCAN by independent particles, moved to HSE06's gap, without excitons, local fields, phonons or spin–orbit coupling", "program": "dft", "known_error": "We have no test on magnets, and in our tests on 54 other crystals with direct gaps over 1.2 eV, it missed the refractive index measured below the gap by 3% on average."}, "notes": ["Spin–orbit coupling, which is left out, splits a partly filled f shell, and may change the gap and this spectrum markedly.", "The onsets share the error of HSE06's gap. We have no test on such magnets, and in our tests on four magnetic dioxides of actinides HSE06 missed the measured gap by 0.3 eV on average.", "The remaining notes are on the crystal's structure and ground state.", "A partly filled 5f shell has several states in r²SCAN, and a calculation can end in one that is up to 0.1 eV per atom above the lowest, with another gap and another ranking of the magnetic orders.", "The ground state's moments on neptunium are the spins alone, without the orbital moments that spin–orbit coupling brings. The real moments on neptunium, and their order, may be quite different, or they may vanish.", "r²SCAN puts the filled 5f levels of neptunium too high and the empty ones too low, so the real gap may be much wider than r²SCAN's, as it was by 1.5 to 2 eV in our tests of three dioxides.", "With spin–orbit coupling a gap in r²SCAN is usually too narrow, so it needn't be nearer the real one than the gap without.", "r²SCAN can choose the wrong magnetic order, or give one to a crystal that really has none."], "caution": "Some of these results are doubtful; see the notes after them.", "structure": {"cell": {"a": 8.61}, "sites": [["Rb", "8c", 0.25, 0.25, 0.25], ["Li", "2a", 0, 0, 0], ["Np", "6b", 0, 0.5, 0.5], ["O", "12d", 0.25, 0, 0.5], ["O", "12e", 0.282, 0, 0]], "relaxed_in": "r²SCAN", "starting_structure": "a calculated one from the Alexandria database"}, "values": {"refractive_index_at_long_wavelengths": 1.98, "electronic_permittivity": 3.91, "refractive_index_at_589_nm": 2.03, "abbe_number": 24, "onset_of_direct_absorption_at_1_per_μm_eV": 4.16, "onset_above_band_gap_eV": 1.24, "onset_of_direct_absorption_at_10_per_μm_eV": 4.43, "direct_absorption_at_589_nm_per_μm": 0, "efficiency_of_an_ideal_solar_cell_0.5_μm_thick_by_direct_absorption_percent": 0.2}, "ground_state": {"method": "r²SCAN", "program": "dft", "energy_above_hull_meV_per_atom": 6, "magnetic_order": "antiferromagnetic"}, "notes_on_the_results": {"notes": ["Every transition is moved up by 2.38 eV, which makes the least direct gap 2.95 eV, as in HSE06. The band gap in HSE06 is 2.92 eV, and without phonons nothing is absorbed between the two. The calculated cell is nearly 4 copies of a smaller one, whose bands it folds together, so the least direct gap here may be an indirect gap of that smaller cell.", "The transition across r²SCAN's least direct gap, at H in this cell's folded zone, is forbidden or nearly so: its Kane energy 2|p|²/m is under 0.01 eV. No transition at that point up to 3.0 eV higher has a mean Kane energy of 1 eV.", "Direct absorption that is under 1 per μm, but can still matter in a thick piece, begins at the least direct gap of 2.95 eV.", "Some polarisation reaches 1 per μm at 4.16 eV, and at 4.24 eV all of them do, a spread of 0.09 eV.", "Up to 10 eV, the mean ε₂, smoothed by 0.1 eV, has peaks of 3.1 at 4.9 eV, 2.8 at 6.2 eV, 3.7 at 7.2 eV and 3.5 at 8.6 eV.", "Sunlight (AM1.5G) offers 2.3 mA/cm² above the band gap of 2.92 eV, of which a film 500 nm thick on a mirror, with no reflection at its front, absorbs 0.1. With only the radiative loss of a perfect absorber with that gap, a film's efficiency would be 0.2%. That is as uncertain as the absorption near the edge.", "The shift exceeds the gap that it corrects, so the strength of the absorption near the edge is uncertain. Where that absorption is strong, the index is uncertain too, even at long wavelengths. In a magnet one shift for all transitions is crude, and those within an ion's own shell, which colour many such crystals, are missing. Its magnetic order, with its orbitals, has less symmetry than the given structure, and so adds to any difference between polarisations. Domains, or warmth, would average that part out. With Np, spin–orbit coupling could lower the edge by anything from almost nothing to about 1.2 eV, and no value from this spectrum is corrected for that. If p, d or f levels of Np form a band edge, spin–orbit coupling mixes them, which can brighten a weak or forbidden transition, though not one that parity forbids, and can shrink the spread between polarisations. r²SCAN misplaces the f levels of Np, so the transitions from or to them are unreliable.", "The order of its spins splits polarisations that the given structure makes alike, so the spread of the onsets is unsure, and the birefringence may owe something to that order.", "The remaining notes are on the crystal's structure and ground state.", "A distortion to a lower symmetry shifts atoms by up to 0.06 Å, which is averaged out in the structure that is given."]}, "run_times": {"this_property": ["HSE06 single point with band energies, 2 runs (20 atoms, 3×3×3 k-mesh, bands at 5 k-points, spin-polarised): 3.1 to 5.3 min each on 16 vCPUs.", "PBEsol+U single point, 2 runs (20 atoms, 2×2×2 k-mesh, spin-polarised): 20 to 24 s each on 4 vCPUs (Intel Xeon).", "PBEsol+U search for the lowest filling of the orbitals (20 atoms, 2×2×2 k-mesh, spin-polarised, light settings): 1.7 min on 4 vCPUs (Intel Xeon).", "r²SCAN single point with independent-particle optics, 2 runs (20 atoms, 108 k-points, spin-polarised): 22 s (1 k-point for the optics, 63 empty bands) and 4.6 min (102 empty bands, k·p interpolation between the k-points) on 16 vCPUs (AMD EPYC).", "Together these used 3.7 vCPU-hours."]}}